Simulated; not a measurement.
{"material": "amorphous SiO₂/largely crystalline HfO₂ with an oxide layer of 75% Na and 25% Tb", "family": "dipole layers between amorphous silica and largely crystalline hafnia", "design": {"dopant": "Na", "codopant": "Tb", "share": 25}, "added_cations_1e14_per_cm2": {"Na": 5.44, "Tb": 1.81}, "method": "Learned potentials made this structure. NEP89 quenched the two films, and PET-MAD relaxed them, and then, with every mass set to 25 u, melted the middle of the stack at 5000 K, held it at 3200 K for 4.5 ps, cooled it to 1400 K in 9 ps and then to 100 K, and relaxed it. r²SCAN in our DFT code at 500 eV (PAW, Γ point, dipole correction) then relaxed it for up to 12 steps, towards 0.12 eV/Å. Atoms tagged 0 stayed where the potentials put them, and those tagged 2 moved as one body. The undoped stacks' and crystalline oxides' values were calculated beforehand in our DFT code, with the same PAW files. A threshold shift is the vacuum step of a blank, which is the same stack with a layer of HfO₂, less this stack's. The learned potential is poor for open 4f shells, so it melted Y in place of Tb, and only the DFT relaxation tells the two apart. There Tb is trivalent, with its 4f electrons held in the core, so their levels are left out of the gap.", "check_against_measurements": "This method missed its check: for six elements, differences between mean shifts were 0.32 V off, where 0.25 was allowed and predicting no change gives 0.44. That supports a large change's direction, and not its size. The other quantities are unchecked. No measured shift was compared for Na. No measured shift was compared for Tb.", "limits": "There is no silicon channel, gate metal or fixed charge, and the layer was put at the interface by hand. The potentials have no explicit long-range electrostatics. PET-MAD's energies favour large dipoles more than r²SCAN's do, so it probably exaggerates differences between layers. The slab's free faces can set its gap. The melt's height is fixed by an assumed volume for each oxide, which the added thickness mostly repeats.", "note": "This is one small glass. Its step scatters from glass to glass by 0.6 to 1.2 V, depending on the layer, so only the mean of many is a prediction. A state's shares are as our DFT code divides it among the atoms, and another division would give other shares.", "caution": "Some of these results are doubtful; see the notes after them.", "zero_of_the_shifts": "The blank only adds HfO₂ to HfO₂, which should shift nothing, yet its vacuum step lies 0.26 ± 0.05 V from that of the stack with no layer, for an unknown cause. So the zero of these shifts is unsure by about that much, and those from the blank were mostly more negative than the measured ones.", "threshold_shift_of_all_cells_V": {"mean": -1.317, "standard_error": 0.083, "cells": 126, "mean_from_the_stack_with_no_layer": -1.059}, "r2SCAN": {"vacuum_step_hafnia_less_silica_eV": -0.613, "slab_gap_eV": 3.852, "highest_filled_state_shares": {"O": 0.94, "Si": 0.01, "Hf": 0.03, "Na": 0.01, "Tb": 0.01}, "lowest_empty_state_shares": {"O": 0.39, "Si": 0.0, "Hf": 0.6, "Na": 0.0, "Tb": 0.0}, "threshold_shift_V": -0.753, "largest_force_left_eV_per_angstrom": 0.218, "dopants": {"Na": {"effective_coordination_number": 3.7, "oxygen_bond_angstrom": 2.34, "share_of_its_oxygens_on_Si": 0.68, "share_of_its_oxygens_on_Hf": 0.58}, "Tb": {"effective_coordination_number": 5.0, "oxygen_bond_angstrom": 2.265, "share_of_its_oxygens_on_Si": 0.4, "share_of_its_oxygens_on_Hf": 0.6}}, "Si_O_Si_bridges": 42, "oxygens_on_one_Si": 12, "O_O_bonds": 0}, "structure_from_the_learned_potentials": {"cell_angstrom": [10.5, 10.5, 29.0], "elements": "O O O O O Si Si O Si Si Si Si O O O O O O Si O O O Si O Si Si O Si Si O O O O O O Si O O O O Si O O O O Si Si Si O O O Si Si Si O O O O O O O Si O O O Si O O Si Si O O Hf O O O Hf Hf O O O O Hf O O Hf O O Hf O Hf O O O Hf O O O O O Hf Hf O O O O O O O Hf O O O O O O O Hf Hf Hf Hf O O O O O Hf O O Hf Hf O O Hf Hf O O Hf Hf O Hf Hf O O O Na Na Tb Na Tb O Na Na O O O Na O", "tags": "00011101110100101100001110110011101000110001010010101100001001111000111112211211212111211122221112222112222221121112112221112222221211211211122111111111111111", "positions_angstrom": [[0.65, 7.372, 8.937], [7.923, 1.244, 9.166], [8.606, 9.774, 6.153], [6.134, 9.022, 14.92], [3.2, 10.23, 10.982], [8.207, 6.634, 10.188], [7.054, 9.508, 6.595], [7.147, 6.666, 11.393], [8.161, 2.796, 9.516], [5.786, 6.065, 11.976], [3.577, 5.791, 7.528], [2.534, 8.222, 15.349], [9.646, 9.429, 8.46], [1.666, 3.479, 5.601], [9.106, 7.96, 10.483], [0.365, 2.667, 7.699], [0.612, 4.12, 11.996], [2.332, 6.426, 11.499], [6.63, 6.561, 7.331], [2.725, 1.775, 7.222], [2.504, 6.864, 6.928], [7.392, 6.573, 8.775], [5.121, 8.632, 13.753], [1.501, 1.623, 11.659], [7.082, 3.414, 12.281], [6.426, 0.661, 8.903], [5.579, 0.526, 10.274], [9.668, 4.146, 11.343], [10.016, 9.482, 6.892], [9.395, 3.806, 5.828], [9.562, 2.889, 10.319], [9.271, 5.434, 10.423], [5.284, 9.54, 12.386], [0.58, 0.2, 6.709], [6.837, 2.225, 13.274], [1.262, 1.297, 7.712], [8.175, 3.65, 8.141], [7.003, 2.709, 5.902], [7.032, 3.264, 10.623], [4.718, 5.912, 10.762], [0.353, 3.848, 6.552], [1.536, 0.612, 9.14], [5.041, 6.431, 7.619], [4.289, 1.523, 12.575], [3.737, 4.37, 6.782], [5.672, 5.214, 16.315], [5.783, 1.675, 6.211], [3.136, 2.977, 6.217], [8.586, 4.058, 12.558], [4.432, 2.27, 5.484], [3.517, 8.755, 14.135], [7.929, 3.869, 6.554], [3.128, 5.393, 10.588], [1.71, 0.317, 10.705], [6.676, 9.743, 8.168], [6.801, 7.912, 6.426], [5.627, 1.62, 7.845], [6.175, 0.134, 5.769], [5.221, 7.094, 13.099], [0.434, 5.36, 7.169], [0.163, 8.031, 6.476], [10.338, 8.605, 9.665], [0.691, 9.478, 10.796], [5.995, 4.608, 12.645], [6.46, 6.496, 15.75], [0.928, 6.899, 7.382], [2.892, 5.455, 8.959], [7.207, 5.324, 6.444], [4.639, 0.341, 11.61], [1.957, 3.173, 12.132], [2.988, 3.826, 11.04], [4.638, 4.514, 15.295], [10.422, 2.474, 18.051], [1.484, 0.053, 21.503], [10.229, 8.159, 23.514], [3.029, 1.252, 19.908], [7.08, 8.125, 16.719], [3.232, 1.47, 21.987], [2.652, 9.083, 16.714], [10.268, 9.4, 18.988], [6.733, 0.1, 23.458], [3.221, 9.064, 19.337], [10.23, 6.718, 21.99], [0.014, 5.672, 15.549], [6.723, 1.054, 19.822], [8.442, 5.568, 19.316], [4.98, 7.833, 21.7], [4.811, 5.808, 17.64], [1.533, 10.242, 19.448], [8.544, 6.724, 17.635], [4.981, 9.306, 23.088], [8.492, 5.305, 21.504], [3.231, 0.101, 23.46], [8.478, 7.831, 21.702], [3.258, 2.098, 18.037], [5.2, 8.416, 17.796], [4.76, 3.296, 18.613], [6.727, 8.159, 23.516], [4.981, 2.584, 21.696], [6.732, 5.349, 23.459], [4.981, 4.056, 23.087], [1.276, 5.408, 19.329], [8.822, 8.664, 15.948], [10.234, 5.35, 23.464], [3.231, 5.351, 23.461], [3.232, 8.161, 23.514], [8.492, 0.053, 21.504], [1.483, 5.303, 21.504], [10.233, 0.099, 23.461], [10.259, 7.313, 16.507], [10.319, 1.341, 19.907], [8.481, 2.582, 21.701], [3.252, 6.195, 19.703], [1.312, 6.807, 17.895], [1.422, 1.027, 17.879], [1.48, 7.831, 21.703], [6.272, 1.763, 16.03], [3.42, 7.498, 17.889], [3.23, 6.721, 21.989], [6.729, 6.72, 21.99], [1.481, 9.306, 23.089], [0.977, 8.26, 14.911], [9.997, 4.248, 18.889], [0.081, 2.832, 16.124], [4.986, 0.057, 21.503], [10.233, 2.909, 23.511], [8.482, 9.305, 23.089], [6.729, 2.91, 23.513], [1.484, 2.582, 21.7], [1.484, 4.055, 23.089], [8.651, 0.062, 19.366], [3.233, 2.909, 23.513], [7.266, 9.377, 18.523], [5.298, 5.034, 19.464], [6.73, 1.472, 21.988], [10.19, 6.509, 19.966], [8.565, 1.594, 17.943], [8.484, 4.055, 23.088], [5.29, 9.948, 19.23], [6.678, 6.534, 19.879], [6.549, 2.346, 17.874], [10.232, 1.468, 21.987], [4.982, 5.306, 21.502], [3.109, 2.245, 16.047], [2.436, 3.452, 13.644], [7.533, 0.422, 14.736], [0.697, 7.46, 12.711], [4.83, 2.454, 14.544], [8.701, 4.234, 15.357], [1.748, 4.129, 15.729], [6.806, 4.181, 16.843], [3.508, 5.725, 13.747], [1.494, 0.513, 15.697], [3.037, 6.747, 15.822], [7.076, 4.025, 19.376], [1.903, 3.777, 18.14], [3.737, 8.1, 10.841], [4.889, 0.81, 17.952]]}, "structure_after_r2SCAN": {"cell_angstrom": [10.5, 10.5, 29.0], "elements": "O O O O O Si Si O Si Si Si Si O O O O O O Si O O O Si O Si Si O Si Si O O O O O O Si O O O O Si O O O O Si Si Si O O O Si Si Si O O O O O O O Si O O O Si O O Si Si O O Hf O O O Hf Hf O O O O Hf O O Hf O O Hf O Hf O O O Hf O O O O O Hf Hf O O O O O O O Hf O O O O O O O Hf Hf Hf Hf O O O O O Hf O O Hf Hf O O Hf Hf O O Hf Hf O Hf Hf O O O Na Na Tb Na Tb O Na Na O O O Na O", "tags": "00011101110100101100001110110011101000110001010010101100001001111000111112211211212111211122221112222112222221121112112221112222221211211211122111111111111111", "positions_angstrom": [[0.65, 7.372, 8.937], [7.923, 1.244, 9.166], [8.606, 9.774, 6.153], [6.311, 8.378, 14.766], [3.184, 10.072, 10.919], [8.194, 6.615, 10.186], [7.054, 9.508, 6.595], [7.11, 6.622, 11.369], [8.154, 2.789, 9.489], [5.748, 5.952, 11.855], [3.577, 5.791, 7.528], [2.603, 7.693, 15.348], [9.646, 9.429, 8.46], [1.666, 3.479, 5.601], [9.046, 7.96, 10.453], [0.365, 2.667, 7.699], [0.589, 4.0, 11.951], [2.368, 6.043, 11.615], [6.63, 6.561, 7.331], [2.725, 1.775, 7.222], [2.504, 6.864, 6.928], [7.392, 6.573, 8.775], [5.107, 8.388, 13.745], [1.429, 1.453, 11.672], [7.079, 3.367, 12.204], [6.426, 0.661, 8.903], [5.611, 0.376, 10.258], [9.657, 4.1, 11.287], [10.016, 9.482, 6.892], [9.395, 3.806, 5.828], [9.561, 2.857, 10.264], [9.278, 5.424, 10.414], [5.205, 9.537, 12.552], [0.58, 0.2, 6.709], [6.933, 2.065, 13.058], [1.262, 1.297, 7.712], [8.175, 3.65, 8.141], [7.003, 2.709, 5.902], [7.019, 3.302, 10.544], [4.741, 5.646, 10.642], [0.353, 3.848, 6.552], [1.536, 0.612, 9.14], [5.041, 6.431, 7.619], [4.234, 1.495, 12.317], [3.737, 4.37, 6.782], [5.86, 4.351, 15.975], [5.783, 1.675, 6.211], [3.136, 2.977, 6.217], [8.578, 4.022, 12.502], [4.432, 2.27, 5.484], [3.59, 8.611, 14.374], [7.929, 3.869, 6.554], [3.148, 5.184, 10.542], [1.702, 0.211, 10.669], [6.676, 9.743, 8.168], [6.801, 7.912, 6.426], [5.627, 1.62, 7.845], [6.175, 0.134, 5.769], [4.998, 6.978, 12.876], [0.434, 5.36, 7.169], [0.163, 8.031, 6.476], [10.304, 8.571, 9.664], [0.68, 9.417, 10.77], [5.996, 4.54, 12.6], [6.634, 5.61, 15.342], [0.928, 6.899, 7.382], [2.892, 5.455, 8.959], [7.207, 5.324, 6.444], [4.611, 0.204, 11.526], [1.925, 3.008, 12.023], [2.9, 3.586, 10.841], [4.689, 3.743, 15.074], [10.582, 1.392, 17.571], [1.684, -1.15, 21.042], [10.428, 6.955, 23.052], [3.252, 0.022, 19.375], [7.157, 7.224, 16.386], [3.431, 0.266, 21.525], [2.502, 8.129, 16.929], [10.437, 8.19, 18.246], [6.932, -1.103, 22.996], [3.472, 7.875, 19.168], [10.429, 5.515, 21.528], [0.182, 5.131, 15.258], [6.931, -0.033, 19.369], [8.63, 4.478, 18.853], [5.18, 6.63, 21.238], [5.047, 4.908, 17.322], [1.754, 9.103, 18.827], [8.69, 5.771, 17.26], [5.18, 8.103, 22.627], [8.691, 4.101, 21.042], [3.43, -1.103, 22.998], [8.677, 6.627, 21.24], [3.424, 1.031, 17.522], [5.259, 7.515, 17.325], [4.908, 2.256, 18.12], [6.926, 6.956, 23.055], [5.18, 1.381, 21.235], [6.932, 4.146, 22.997], [5.181, 2.852, 22.625], [1.462, 4.223, 18.957], [8.91, 7.902, 15.733], [10.433, 4.146, 23.002], [3.431, 4.148, 23.0], [3.431, 6.957, 23.052], [8.692, -1.15, 21.042], [1.683, 4.1, 21.043], [10.433, -1.105, 23.0], [10.363, 6.713, 16.438], [10.548, 0.069, 19.411], [8.681, 1.378, 21.24], [3.458, 5.023, 19.34], [1.64, 5.492, 17.447], [1.575, 0.008, 17.321], [1.68, 6.628, 21.241], [6.544, 0.81, 15.641], [3.595, 6.428, 17.679], [3.429, 5.517, 21.527], [6.928, 5.517, 21.528], [1.681, 8.102, 22.627], [1.084, 7.766, 14.837], [10.152, 3.12, 18.48], [0.218, 2.056, 15.741], [5.185, -1.146, 21.042], [10.432, 1.706, 23.049], [8.681, 8.101, 22.627], [6.929, 1.707, 23.051], [1.683, 1.378, 21.238], [1.683, 2.852, 22.627], [8.827, -1.074, 18.886], [3.433, 1.706, 23.052], [7.366, 8.208, 18.27], [5.492, 3.918, 19.035], [6.93, 0.268, 21.526], [10.384, 5.396, 19.489], [8.751, 0.456, 17.489], [8.684, 2.852, 22.626], [5.38, 8.932, 18.834], [6.879, 5.392, 19.439], [6.733, 1.297, 17.498], [10.432, 0.265, 21.525], [5.182, 4.102, 21.041], [3.245, 1.378, 15.603], [2.396, 3.26, 13.517], [7.953, -0.463, 14.586], [0.73, 6.102, 13.217], [5.066, 1.743, 14.343], [8.852, 3.707, 15.053], [1.827, 3.591, 15.606], [6.949, 3.256, 16.45], [3.788, 5.108, 13.611], [1.522, 0.11, 14.892], [3.269, 6.229, 15.502], [7.274, 2.896, 18.928], [2.066, 2.63, 17.835], [3.197, 7.968, 11.469], [5.097, -0.21, 17.485]]}, "notes_on_the_results": {"known_limit": "Where our DFT code holds a lanthanide's 4f shell in the core, it uses pslibrary's PAW files with an added f projector. That projector was set by agreement with VASP, so a repeat in VASP isn't wholly independent. "}, "run_times": ["melt and quench of 2 cells with the learned potential PET-MAD, 64 runs (158 atoms): 2,491 to 6,196 s each on 4 vCPUs (AMD EPYC, Intel Xeon).", "r²SCAN relaxation in our DFT code, 127 runs (158 atoms): 100 to 1,220 s each on 16 vCPUs (AMD EPYC, Intel Xeon).", "HSE06 single point in our DFT code, 4 runs (158 atoms): 748 to 918 s each on 16 vCPUs (Intel Xeon)."]}